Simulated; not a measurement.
{"formula": "Cu2HgSiS4", "space_group": "Pmn2_1", "property": "phonon spectrum", "method": {"name": "harmonic phonons by finite displacements in r²SCAN", "program": "The DFT code for the forces and phonopy 4.13 for the interpolation, with our own scripts for the force constants and sums", "known_error": "In our tests of r²SCAN on insulators without moments, the highest optical frequency at Γ, without any longitudinal shift, was typically 1.3% from the measured one (91 crystals) and the entropy at 298 K 1.2% (62), with nine in ten within about 6 and 4%, but one soft polar mode was 30% too low."}, "notes": ["The force constants are from frozen waves at 8 distinct wavevectors, on a superlattice that is at least 12 Å across.", "The LO–TO splitting is from Born charges and ε∞ found by perturbation theory with r²SCAN.", "The optical frequencies at Γ are without the shift of the longitudinal modes.", "The sums over the modes are given whether or not the crystal survives to each temperature, and leave out anharmonicity and thermal expansion.", "An instability between the calculated wavevectors could be missed, as could a weak one to a uniform strain.", "The Debye temperature is that of a Debye spectrum with the same mean frequency, and can lie far from the usual one, which rests on the sound waves.", "The dispersion's lines are in the reciprocal axes of the conventional cell, and run from Γ up to the wave that doubles the primitive cell. A point with * is interpolated, which is least sure for the lowest branches, and can make a real mode imaginary. At ζ = 0 the longitudinal modes have their shift for that direction.", "Wavevectors q are in the reciprocal axes of the conventional cell.", "The values leave out spin–orbit coupling.", "The remaining notes are on the crystal's structure and ground state.", "r²SCAN puts Cu's and Ag's filled d levels too high, so such a compound's gap is typically 0.6 to 1.1 eV too narrow, and can close."], "structure": {"cell": {"a": 7.609, "b": 6.447, "c": 6.266}, "sites": [["Cu", "4b", 0.2489, 0.1734, 0], ["Hg", "2a", 0, 0.3478, 0.4948], ["Si", "2a", 0, 0.6813, 0.0055], ["S", "2a", 0, 0.3576, 0.0893], ["S", "2a", 0, 0.7116, 0.6647], ["S", "4b", 0.2228, 0.8407, 0.1362]], "relaxed_in": "r²SCAN", "starting_structure": "a calculated one from the Materials Project"}, "values": {"has_imaginary_modes": false, "highest_frequency_cm-1": 531, "optical_frequencies_at_gamma_cm-1": [33, 41, 42, 50, 58, 64, 64, 79, 83, 90, 99, 106, 112, 114, 125, 154, 155, 174, 176, 184, 205, 225, 234, 241, 244, 245, 271, 273, 276, 277, 283, 286, 290, 298, 300, 301, 307, 375, 381, 479, 480, 487, 491, 493, 518], "highest_longitudinal_frequency_at_gamma_cm-1": 531, "frequencies_at_zone_boundary_cm-1": {"q = (0, 1/2, 0)": [31, 33, 39, 40, 45, 52, 57, 60, 68, 68, 80, 91, 96, 105, 105, 107, 112, 120, 171, 176, 178, 184, 185, 196, 221, 233, 240, 241, 252, 256, 267, 268, 279, 279, 287, 294, 294, 300, 301, 309, 378, 379, 482, 482, 485, 491, 502, 528], "q = (0, 0, 1/2)": [33, 33, 38, 38, 49, 49, 58, 58, 74, 74, 74, 74, 102, 102, 104, 104, 124, 124, 171, 171, 174, 174, 198, 198, 240, 240, 240, 240, 254, 254, 273, 273, 279, 279, 287, 287, 297, 297, 301, 301, 379, 379, 485, 485, 495, 495, 512, 512], "q = (0, 1/2, 1/2)": [34, 34, 42, 42, 49, 49, 64, 64, 74, 74, 86, 86, 97, 97, 104, 104, 128, 128, 185, 185, 187, 187, 197, 197, 232, 232, 239, 239, 256, 256, 268, 268, 271, 271, 280, 280, 293, 293, 309, 309, 378, 378, 488, 488, 495, 495, 511, 511], "q = (1/2, 0, 0)": [38, 38, 39, 39, 48, 48, 64, 64, 77, 77, 90, 90, 93, 93, 102, 102, 115, 115, 171, 171, 178, 178, 190, 190, 226, 226, 247, 247, 255, 255, 273, 273, 281, 281, 294, 294, 298, 298, 303, 303, 376, 376, 483, 483, 487, 487, 514, 514], "q = (1/2, 1/2, 0)": [39, 39, 46, 46, 47, 47, 66, 66, 75, 75, 86, 86, 103, 103, 107, 107, 114, 114, 172, 172, 190, 190, 194, 194, 226, 226, 238, 238, 258, 258, 272, 272, 277, 277, 290, 290, 298, 298, 302, 302, 375, 375, 481, 481, 492, 492, 511, 511], "q = (1/2, 0, 1/2)": [40, 40, 44, 44, 48, 48, 70, 70, 74, 74, 88, 88, 96, 96, 106, 106, 122, 122, 179, 179, 187, 187, 198, 198, 225, 225, 245, 245, 255, 255, 276, 276, 285, 285, 290, 290, 291, 291, 295, 295, 377, 377, 488, 488, 493, 493, 507, 507], "q = (1/2, 1/2, 1/2)": [40, 40, 46, 46, 48, 48, 71, 71, 77, 77, 91, 91, 95, 95, 104, 104, 128, 128, 187, 187, 192, 192, 198, 198, 230, 230, 239, 239, 260, 260, 276, 276, 277, 277, 283, 283, 292, 292, 298, 298, 375, 375, 493, 493, 498, 498, 501, 501]}, "dispersion_cm-1": {"(ζ, 0, 0)": {"ζ = 0": [0, 0, 0, 33, 41, 48, 50, 58, 64, 64, 79, 83, 90, 99, 106, 112, 114, 125, 154, 169, 174, 176, 183, 205, 225, 234, 241, 244, 248, 271, 273, 276, 279, 283, 286, 290, 300, 300, 301, 307, 375, 381, 479, 487, 491, 493, 509, 518], "ζ = 1/4*": [22, 24, 40, 41, 43, 50, 60, 61, 64, 74, 77, 81, 93, 98, 107, 108, 115, 120, 158, 172, 178, 180, 182, 200, 223, 233, 243, 247, 247, 267, 271, 277, 280, 282, 289, 291, 298, 300, 302, 306, 375, 379, 480, 488, 488, 490, 511, 516], "ζ = 1/2": [38, 38, 39, 39, 48, 48, 64, 64, 77, 77, 90, 90, 93, 93, 102, 102, 115, 115, 171, 171, 178, 178, 190, 190, 226, 226, 247, 247, 255, 255, 273, 273, 281, 281, 294, 294, 298, 298, 303, 303, 376, 376, 483, 483, 487, 487, 514, 514]}, "(0, ζ, 0)": {"ζ = 0": [0, 0, 0, 33, 41, 42, 50, 58, 64, 65, 79, 83, 90, 99, 106, 112, 114, 125, 155, 163, 174, 176, 183, 205, 225, 234, 241, 245, 245, 271, 273, 276, 277, 283, 290, 291, 298, 300, 301, 307, 376, 381, 479, 480, 487, 493, 495, 531], "ζ = 1/4*": [23, 26, 33, 42, 44, 48, 51, 59, 65, 75, 77, 82, 95, 97, 105, 110, 113, 124, 162, 168, 177, 179, 186, 201, 227, 228, 241, 243, 246, 266, 270, 274, 277, 282, 286, 294, 294, 299, 305, 306, 377, 381, 480, 481, 488, 489, 499, 530], "ζ = 1/2": [31, 33, 39, 40, 45, 52, 57, 60, 68, 68, 80, 91, 96, 105, 105, 107, 112, 120, 171, 176, 178, 184, 185, 196, 221, 233, 240, 241, 252, 256, 267, 268, 279, 279, 287, 294, 294, 300, 301, 309, 378, 379, 482, 482, 485, 491, 502, 528]}, "(0, 0, ζ)": {"ζ = 0": [0, 0, 0, 33, 41, 42, 50, 58, 64, 67, 79, 83, 91, 99, 106, 112, 114, 125, 154, 155, 174, 181, 187, 205, 226, 234, 241, 244, 245, 271, 273, 277, 277, 283, 286, 296, 298, 301, 301, 307, 375, 381, 480, 487, 488, 491, 509, 518], "ζ = 1/4*": [24, 27, 33, 39, 48, 48, 53, 60, 66, 75, 77, 79, 93, 99, 104, 109, 112, 127, 160, 162, 177, 179, 189, 203, 231, 236, 243, 244, 245, 267, 271, 276, 276, 282, 286, 291, 299, 299, 301, 304, 375, 382, 482, 486, 491, 493, 509, 516], "ζ = 1/2": [33, 33, 38, 38, 49, 49, 58, 58, 74, 74, 74, 74, 102, 102, 104, 104, 124, 124, 171, 171, 174, 174, 198, 198, 240, 240, 240, 240, 254, 254, 273, 273, 279, 279, 287, 287, 297, 297, 301, 301, 379, 379, 485, 485, 495, 495, 512, 512]}}, "density_of_states": {"bin_width_cm-1": 40, "percent_of_modes": [5, 17, 13, 2, 12, 6, 14, 14, 0, 4, 0, 0, 12, 0]}, "mean_frequency_cm-1": 219, "mean_frequency_by_element_cm-1": {"Cu": 113, "Hg": 57, "Si": 375, "S": 273}, "debye_temperature_of_the_mean_frequency_K": 420, "widest_gap_cm-1": 97, "branch_groups": [{"branches": 18, "range_cm-1": [0, 128], "kinetic_energy_percent": {"Cu": 55, "Hg": 31, "S": 12}}, {"branches": 6, "range_cm-1": [154, 205], "kinetic_energy_percent": {"S": 54, "Si": 25, "Cu": 18}}, {"branches": 16, "range_cm-1": [221, 311], "kinetic_energy_percent": {"S": 90}}, {"branches": 2, "range_cm-1": [375, 382], "kinetic_energy_percent": {"S": 99}}, {"branches": 6, "range_cm-1": [479, 531], "kinetic_energy_percent": {"Si": 61, "S": 39}}], "zero_point_energy_meV_per_atom": 40.7, "vibrational_free_energy_meV_per_atom": {"50 K": 40, "100 K": 35, "200 K": 17, "298 K": -11, "600 K": -139, "1000 K": -366}, "vibrational_entropy_J_per_K_mol_atoms": {"50 K": 4.9, "100 K": 11.8, "200 K": 23.3, "298 K": 31.7, "600 K": 48.0, "1000 K": 60.5}, "isochoric_heat_capacity_J_per_K_mol_atoms": {"50 K": 7.1, "100 K": 13.2, "200 K": 19.7, "298 K": 22.2, "600 K": 24.2, "1000 K": 24.7}, "isochoric_specific_heat_at_298_K_J_per_g_K": 0.366, "mean_on_site_force_constant_N_per_m": {"Cu": 60, "Hg": 67, "Si": 274, "S": 161}, "rms_displacement_along_one_axis_at_298_K_Å": {"Cu": 0.126, "Hg": 0.14, "Si": 0.086, "S": 0.097}, "rms_displacement_along_one_axis_at_0_K_Å": {"Cu": 0.053, "Hg": 0.043, "Si": 0.048, "S": 0.05}, "rms_displacement_by_axis_at_298_K_Å": {"Cu": {"a": 0.126, "b": 0.131, "c": 0.12}, "Hg": {"a": 0.149, "b": 0.145, "c": 0.125}, "Si": {"a": 0.087, "b": 0.087, "c": 0.084}, "S": {"a": 0.098, "b": 0.099, "c": 0.093}}}, "ground_state": {"method": "r²SCAN", "program": "dft", "energy_above_hull_meV_per_atom": 0, "magnetic_order": "none"}, "notes_on_the_results": {"notes": ["The zone's boundary is listed only where a wave doubles the cell. The softest mode there has 83% of its kinetic energy on Hg, and moves the atoms mostly along a. Hg moves furthest."]}, "run_times": {"this_property": ["r²SCAN single point, 119 runs: from 21 s (16 atoms, 256 k-points) to 88 s (32 atoms, 128 k-points) on 16 vCPUs (AMD EPYC), summing to 2.0 h.", "r²SCAN DFPT permittivity and Born charges with their ground state (16 atoms, 120 k-points, 504-point k-mesh for the density and further k-points of its own for the field's response): 2.1 min on 16 vCPUs (AMD EPYC).", "phonopy, phonon spectrum and thermal properties from given force constants (16 atoms): 3 s on 4 vCPUs (AMD EPYC).", "phonopy, phonon density of states from given force constants (16 atoms): 2 s on 4 vCPUs (AMD EPYC).", "phonopy, phonon dispersion from given force constants (16 atoms): 2 s on 4 vCPUs (AMD EPYC).", "Together these used 33 vCPU-hours."]}}